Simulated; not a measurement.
{"formula": "YInSe2", "space_group": "R3m", "property": "effective masses", "method": {"name": "r²SCAN+rVV10 without spin–orbit coupling or phonons, as the bare bands' conductivity masses, averaged over each edge's carriers at 300 K", "program": "The DFT code and BoltzTraP2 26.3.1", "known_error": "In our tests against HSE06 with spin–orbit coupling, r²SCAN's mean masses were 8% off for the electrons of 12 semiconductors and 13% off for the holes of nine, which were mostly too light."}, "notes": ["A carrier's mass is the harmonic mean over directions.", "The distance to the next band is the least at one k-point, among the states within 0.1 eV of the edge.", "Spin–orbit coupling on its heavy atoms can change the masses markedly.", "Coordinates of k are in the reciprocal axes of the conventional cell."], "caution": "The crystal's structure or ground state is in some doubt; see the notes after the results.", "structure": {"cell": {"a": 4.089, "c": 23.401}, "sites": [["Y", "3a", 0, 0, 0], ["In", "3a", 0, 0, 0.1694], ["Se", "3a", 0, 0, 0.4019], ["Se", "3a", 0, 0, 0.5967]], "relaxed_in": "r²SCAN+rVV10", "starting_structure": "a calculated one from the Alexandria database"}, "values": {"electron_mass_mₑ": 0.49, "electron_masses_by_direction_mₑ": {"in the ab plane": 0.53, "along c": 0.42}, "electron_density_of_states_mass_mₑ": 1.3, "effective_density_of_conduction_states_at_300_K_per_cm3": 3.6e+19, "conduction_bottom_at": "zone-boundary point k = (0, 0.5, 1)", "distance_to_the_next_conduction_band_eV": 0.66, "hole_mass_mₑ": 0.26, "hole_masses_by_direction_mₑ": {"in the ab plane": 0.42, "along c": 0.15}, "hole_density_of_states_mass_mₑ": 0.29, "effective_density_of_valence_states_at_300_K_per_cm3": 3.8e+18, "valence_top_at": "zone-boundary point k = (0, 0, 1.5)", "distance_to_the_next_valence_band_eV": 1.27}, "ground_state": {"method": "r²SCAN+rVV10", "program": "dft", "energy_above_hull_meV_per_atom": 54, "magnetic_order": "none"}, "notes_on_the_results": {"notes": ["The remaining notes are on the crystal's structure and ground state.", "Another structure of this formula, one built by analogy with a form of TlYSe₂, in space group R-3m, lies 20 meV per atom below the crystal.", "At its size, the gap in r²SCAN+rVV10 is typically 20 to 40% too narrow, by our tests, and can be under half the real one."]}, "run_times": {"this_property": ["r²SCAN+rVV10 single point with band energies, 6 runs (4 atoms, 242 k-points): from 10 s (bands at 58 k-points) to 27 s (bands at 231 k-points) on 4 vCPUs (AMD EPYC), summing to 1.7 min.", "BoltzTraP2, band interpolation and Boltzmann transport (4 atoms, 2 bands, 650 irreducible k-points): 43 s on 4 vCPUs (AMD EPYC).", "Together these used 9.7 vCPU-minutes."]}}